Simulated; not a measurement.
{"formula": "SnS2", "space_group": "P-3m1", "property": "the elastic constants, and the bulk, shear and Young's moduli, in a hybrid", "method": {"name": "small strains in a hybrid, starting from the crystal as relaxed in PBE0", "program": "dft", "run_in": "PBE0", "as_run": ["The DFT code strained the relaxed crystal in PBE0. Its stresses are corrected for a coarse k-mesh by runs of r²SCAN."], "by_quantity": ["bulk modulus: PBE0, Hill's mean"], "in_general": "The crystal is strained slightly along each independent direction, in the hybrid that relaxed it and its own magnetic order. Each cell's atoms are relaxed on a coarse k-mesh, and r²SCAN's change of stress on a fine one corrects for that, except in a magnetic or correlated insulator, or where a strain nearly closes r²SCAN's gap. The moduli are Hill's means at 0 K. The DFT code relaxes the crystal and each strained cell's atoms, and gives the stresses. Our own scripts combine them and fit the constants."}, "notes": ["The DFT code strained the relaxed crystal in PBE0. Its stresses are corrected for a coarse k-mesh by runs of r²SCAN."], "caution": "Some of these results are doubtful; see the notes after them.", "structure": {"cell": {"a": 3.663, "c": 6.807}, "sites": [["Sn", "1a", 0, 0, 0], ["S", "2d", "1/3", "2/3", 0.2124]], "relaxed_in": "PBE0", "starting_structure": "a measured one from the Crystallography Open Database"}, "values": {"bulk_modulus_in_GPa": 18, "shear_modulus_in_GPa": 12, "Young's_modulus_in_GPa": 30}, "notes_on_the_results": {"notes": ["Elastic constants in GPa (atoms relaxed under strains of about 1%, x along a and y in the plane of a and b): C₁₁ = 116, C₁₂ = 29.2, C₁₃ = 0.9, C₃₃ = 2.7, C₄₄ = 0.8, C₁₄ = 0.0.", "A polycrystal, by Hill's mean: bulk modulus 17.8 GPa, shear modulus 12.1 GPa, Young's modulus 29.6 GPa, Poisson's ratio 0.22. The crystal is so anisotropic that the mean is only a rough guide, since Reuss's and Voigt's bounds put the bulk modulus between 2.7 and 33.0 GPa and the shear modulus between 1.7 and 22.6 GPa."]}, "run_times": {"this_calculation": ["r²SCAN relaxation in a fixed cell for the elastic constants, 5 runs (3 atoms, 288 k-points): from 8 s (4 steps) to 16 s (5 steps) on 4 vCPUs (AMD EPYC), summing to 66 s.", "PBE0 relaxation in a fixed cell for the elastic constants, 4 runs (3 atoms, 75 k-points, 3 steps): 16 to 28 s each on 16 vCPUs, summing to 82 s.", "r²SCAN single point for the elastic constants, 8 runs (3 atoms): from 2 s (75 k-points) to 3 s (288 k-points) on 4 vCPUs (AMD EPYC), summing to 18 s.", "Together these used 27 vCPU-minutes."]}}